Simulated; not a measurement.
{"formula": "Sn2GeAsP2", "space_group": "Fmm2", "property": "optical response and colour of a metal", "method": {"name": "r²SCAN", "program": "dft", "known_error": "In our tests on 21 metals, its reflectance near 633 nm missed the measured one by 4 percentage points in the median, but by 19 to 28 in copper, TiN and AuAl₂, and in an earlier test by 38 in VN."}, "notes": ["The spectrum is that of independent particles, without local fields or spin–orbit coupling. The free electrons' damping isn't calculated, but taken as 0.1 eV. The transitions between bands are smeared by 0.1 eV, and their lifetimes, which would smooth peaks and dips, are left out.", "A reflectance is a flat surface's at normal incidence, and the colour is that of its mirror reflection in daylight. They and ε are means over polarisations. The film is free-standing and has that mean ε, and the sunlight is AM1.5G. The sphere is far smaller than the wavelength, and a value for a range is a mean over photon energy.", "The lowest plasmon is taken as the first energy at which ε₁ rises through zero with an ε₂ under 2, or under 5 if that zero is sharp. The strongest peak of energy loss can lie far higher. Over 8 eV ε₁ often grazes zero, so the plasmon can be many eV wide, and another zero could have counted. Its energy hasn't been tested against measurement."], "structure": {"cell": {"a": 5.37, "b": 16.006, "c": 6.082}, "sites": [["Sn", "8c", 0, 0.1686, 0], ["Ge", "4a", 0, 0, 0.4856], ["As", "4a", 0, 0, 0.8987], ["P", "8c", 0, 0.1633, 0.4259]], "relaxed_in": "r²SCAN", "starting_structure": "a calculated one from the Alexandria database"}, "values": {"unscreened_plasma_energy_of_free_electrons_eV": 6.89, "least_unscreened_plasma_energy_over_polarisations_eV": 2.5, "polarisation_of_plasmon_and_onset": "along a", "lowest_plasmon_eV": 16.75, "interband_onset_eV": null, "reflectance_percent": {"450 nm": 63, "550 nm": 53, "633 nm": 51, "650 nm": 51}, "permittivity_at_633_nm": {"ε1": 7.8, "ε2": 19}, "interband_ε2": {"0.5 eV": 37, "0.75 eV": 18, "1 eV": 7.0, "1.25 eV": 4.1, "1.5 eV": 6.0, "2 eV": 18, "3 eV": 22, "5 eV": 9.6}, "colour_CIELAB": {"L*": 78, "a*": 0, "b*": -8, "C*": 8}, "sunlight_absorbed_by_an_opaque_piece_percent": 39, "daylight_through_a_10_nm_film_percent": 19, "width_of_hyperbolic_range_eV": 0.69, "absorption_of_a_small_sphere_in_water_um2_per_um3": {"400 to 700 nm": 7.9, "700 to 1350 nm": 4.3}, "mean_interband_ε2_from_800_to_2500_nm": 12}, "ground_state": {"method": "r²SCAN", "program": "dft", "energy_above_hull_meV_per_atom": 87, "magnetic_order": "none"}, "notes_on_the_results": {"notes": ["The free electrons' plasma energy is 6.89 eV (8.3 along a, 8.2 along b and 2.5 along c). The plasmon is given for light polarised along a, where the crystal conducts best. That polarisation's ε₁ first rises through zero at 1.61 eV, but with an ε₂ of 13 that is too damped to count as a plasmon. The lowest zero that is sharp, or has little loss, is the plasmon at 16.75 eV.", "Up to 8 eV, the mean ε₂ of the transitions between bands has a local peak of 29 at 2.5 eV. For light polarised along a, the ε₂ of the transitions between bands is already over 1 at 0.3 eV, the lowest energy that is looked at, so no onset is given. A clear window, in which it stays under 1 just above the plasmon, is looked for only where the plasmon lies under 5 eV.", "At 633 nm, by axis, ε is 0.15 + 24i along a, 3.2 + 23i along b and 20 + 9.1i along c. Depending on the polarisation, it reflects 56% along a, 54% along b and 43% along c, a contrast of 13 points.", "Between 0.5 and 5 eV, a small sphere of it in water absorbs with its most prominent peak at 1.54 eV, where its cross-section for each volume is 11 μm² per μm³ and ε is −5.5 + 9.7i for the polarisation that absorbs most. By 5 eV that cross-section has risen further, to 53. The sphere's plasmon needs ε₁ near −3.5 and a small ε₂.", "From 0.80 eV to 1.49 eV the crystal is hyperbolic: ε₁ is negative for one polarisation and positive for another, and in both larger in size than ε₂. The loss matters least at 1.12 eV, where ε is −43 + 11i along a, −46 + 11i along b and 14 + 2.3i along c. Its lower end is set by the positive ε₁, and just beyond it ε is 5.8 + 5.8i along c. Its upper end is set by the negative ε₁, and just beyond it ε is −8.5 + 8.7i along b."]}, "run_times": {"this_property": ["r²SCAN single point with independent-particle optics (6 atoms, 432 k-points, 216-point k-mesh for the optics, 73 bands, k·p interpolation between the k-points): 80 s on 4 vCPUs (AMD EPYC)."]}}